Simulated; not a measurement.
{"formula": "CaLaPt", "space_group": "P4/mmm", "property": "electric field gradients and quadrupole couplings", "method": {"name": "r²SCAN", "program": "dft", "known_error": "These runs use's own PAW data, which differ from the ground state's."}, "notes": ["The gradients are for atoms at rest. Vzz is the tensor's principal value of largest size. A coupling is the size of eQVzz/h, for the isotope's tabulated quadrupole moment Q (Stone, IAEA, INDC(NDS)-0833, 2021).", "Spin–orbit coupling is left out, which can move the gradients at and beside Pt. In our tests it moved some heavy elements' by next to nothing, and Bi's in Bi₂Se₃ by over half.", "We haven't compared a gradient at Pt with measurement, so the known error doesn't cover it."], "caution": "Some of these results are doubtful; see the notes after them.", "structure": {"cell": {"a": 4.133, "c": 5.846}, "sites": [["Ca", "1a", 0, 0, 0], ["La", "1d", 0.5, 0.5, 0.5], ["Pt", "1b", 0, 0, 0.5]], "relaxed_in": "r²SCAN", "starting_structure": "a calculated one from the Alexandria database"}, "values": {"sites": {"Ca": {"Vzz_1e21_V_per_m2": -5.64, "asymmetry": 0.0, "isotope": "43Ca", "quadrupole_coupling_size_MHz": 5.57, "highest_NQR_line_MHz": 1.19}, "La": {"Vzz_1e21_V_per_m2": 7.7, "asymmetry": 0.0, "isotope": "139La", "quadrupole_coupling_size_MHz": 38.4, "highest_NQR_line_MHz": 8.22}, "Pt": {"Vzz_1e21_V_per_m2": -27.9, "asymmetry": 0.0, "Vzz_axis": "along c (towards a neighbouring Ca)"}}}, "ground_state": {"method": "r²SCAN", "program": "dft", "energy_above_hull_meV_per_atom": 8, "magnetic_order": "none"}, "notes_on_the_results": {"notes": ["By Löwdin's projections in the DFT code, Pt's d orbitals hold 9.05 electrons, and dxy + dx²−y² − (dxz + dyz)/2 − dz² is −0.07, with z along the axis of Vzz. These counts move charge from anions to cations, so they compare only between sites with like neighbours, and to about 0.03 electron. A positive imbalance makes Vzz more positive, but uneven p orbitals, which aren't counted, often outweigh it.", "The gradient at Pt is what is left of large parts that cancel.", "At Ca and La, a coarser mesh of k-points may change the gradient by up to a quarter, or by 0.04 × 10²¹ V/m² where it is small."]}, "run_times": {"this_property": ["r²SCAN single point with electric field gradients (3 atoms, 10,108 k-points): 88 s on 4 vCPUs (Intel Xeon).", "r²SCAN single point with electric field gradients on a coarser k-mesh as a check (3 atoms, 3,920 k-points): 18 s on 4 vCPUs (Intel Xeon).", "r²SCAN single point (3 atoms, 2,048 k-points): 19 s on 4 vCPUs (AMD EPYC).", "Together these used 8.3 vCPU-minutes."]}}